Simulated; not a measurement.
{"material": "amorphous Hf₆₀W₄₀ oxide", "nominal_atomic_percent": {"Hf": 17.65, "O": 70.59, "W": 11.76}, "how_its_cells_were_made": "The learned potential PET-MAD-S 1.6 cooled 6 melts of about 102 atoms (starting temperature 4400 to 4500 K) at 96 to 99 K/ps, with its pressure corrected to DFT's, to 45% of their starting temperature, and then to 300 K in a few ps. VASP, in r²SCAN+rVV10 without spin, then relaxed each glass's atoms and volume at 0 K. Springs kept the hot anions from pairing. So fast a quench leaves more disorder than a real glass has, and the composition may really crystallise or unmix.", "cell": "Number 1 of 6. One cell's values scatter about the glass's.", "atoms_in_the_cell": {"Hf": 18, "O": 72, "W": 12}, "structure": {"method": "A learned potential's quench, last relaxed in r²SCAN+rVV10 by our DFT code.", "cubic_cell_side_angstrom": 11.206, "positions_angstrom": {"Hf": [[2.8, 6.06, 0.62], [11.0, 0.29, 1.03], [0.22, 3.7, 1.63], [4.23, 5.02, 4.23], [3.56, 11.05, 7.92], [7.17, 1.44, 7.84], [5.85, 10.51, 5.79], [9.0, 9.72, 6.45], [7.22, 11.11, 0.01], [5.57, 7.68, 7.31], [8.31, 3.37, 4.56], [6.0, 4.44, 6.5], [9.66, 9.06, 10.35], [0.59, 9.42, 7.92], [5.88, 8.27, 11.11], [2.9, 2.92, 7.3], [2.25, 9.19, 10.94], [2.29, 1.9, 11.1]], "O": [[2.07, 4.64, 8.04], [9.74, 3.45, 9.25], [1.85, 6.53, 10.02], [10.83, 5.61, 4.66], [8.15, 1.99, 11.14], [7.25, 2.89, 6.32], [3.82, 1.6, 1.09], [2.0, 3.99, 0.37], [0.98, 1.85, 1.66], [10.01, 2.89, 5.76], [0.71, 2.59, 7.95], [5.25, 0.81, 7.15], [2.53, 1.06, 6.66], [10.88, 9.44, 1.37], [6.36, 4.41, 4.39], [9.6, 11.0, 10.8], [1.81, 11.05, 0.27], [6.27, 5.69, 8.17], [9.7, 7.44, 3.02], [9.94, 7.26, 0.22], [9.06, 10.06, 4.38], [0.32, 5.75, 1.94], [7.65, 0.04, 6.42], [0.51, 0.1, 8.71], [9.47, 7.79, 5.85], [5.34, 3.16, 10.96], [4.62, 9.47, 7.03], [0.11, 1.88, 10.66], [3.85, 7.84, 0.26], [3.61, 7.03, 7.83], [2.51, 5.93, 5.16], [2.75, 9.63, 9.09], [0.86, 1.15, 4.59], [5.2, 6.26, 2.95], [1.29, 3.96, 3.44], [4.71, 3.68, 8.27], [9.71, 0.63, 2.41], [7.33, 5.05, 10.53], [0.49, 8.91, 9.97], [5.77, 8.0, 9.22], [2.18, 9.78, 6.58], [7.09, 3.18, 9.04], [5.48, 10.14, 0.24], [9.67, 9.15, 8.34], [4.44, 3.39, 2.91], [10.23, 3.13, 3.29], [7.9, 10.14, 1.77], [9.69, 4.12, 0.64], [0.96, 7.65, 3.49], [3.83, 10.97, 4.81], [9.24, 1.19, 8.09], [5.2, 6.2, 5.81], [7.43, 7.06, 4.04], [6.97, 8.8, 6.35], [3.06, 1.59, 9.19], [6.45, 10.6, 3.91], [7.84, 1.64, 3.86], [1.53, 3.48, 5.82], [4.48, 5.49, 10.53], [2.84, 5.75, 2.64], [8.37, 5.26, 5.86], [6.6, 4.15, 1.74], [10.9, 10.26, 6.34], [4.19, 3.67, 5.84], [1.52, 7.68, 1.0], [6.41, 1.24, 1.67], [0.77, 7.36, 7.48], [8.57, 5.04, 3.24], [7.02, 6.93, 1.22], [6.75, 0.33, 9.38], [7.72, 9.11, 10.64], [1.56, 10.04, 3.7]], "W": [[1.29, 5.97, 3.85], [6.89, 5.78, 2.58], [9.03, 6.5, 4.74], [10.89, 7.63, 1.7], [2.08, 10.88, 5.09], [8.14, 11.08, 3.27], [10.81, 1.63, 8.86], [5.72, 4.55, 9.59], [8.54, 3.59, 10.55], [2.06, 6.39, 8.26], [5.28, 2.6, 1.51], [0.27, 2.84, 4.73]]}}, "density": {"method": "The volume that VASP's r²SCAN+rVV10 gave after the learned potential's quench.", "known_error": "It was 4% from the measured density (root mean square) in 45 oxide glasses and dense films.", "g_per_cm3": 7.75}, "thermal_conductivity": {"method": "Calculated by the harmonic theory of Allen and Feldman, in r²SCAN+rVV10 without spin, by our plane-wave PAW DFT code. That relaxed the cell's atoms again at its volume, to 0.003 eV/Å, and found its force constants by perturbation theory, at 500 eV and Γ. They were interpolated to 4×4×4 wavevectors, with the long-ranged forces of the Born charges. A mode's diffusivity sums its couplings to the others by the heat flux, and we gave that sum's delta function a Gaussian's standard deviation of 1 meV, which is four spacings of the lower half of the modes. The modes have Bose–Einstein statistics, and the structure is frozen at every temperature. Anharmonicity, the long free paths of sound waves, any electrons' heat and a film's interfaces are left out.", "known_error": "It usually reads low, and it failed its check on films. For about 55 bulk oxide glasses at room temperature, it gave a median 0.8 of the measured value, and 0.65 to 1.1 for eight in ten. About a quarter of those were measured as diffusivities, which we multiplied by our own heat capacities. For 19 oxide and nitride films the median was 0.8 too, but that range was 0.5 to 1.6, and it predicted the changes between one laboratory's films no better than assuming none. In–Zn and In–Ga–Zn oxides read 0.45 to 0.75, and no oxide of Hf or Zr could be checked. Other temperatures are nearly unchecked, and the cold values can be much lower still, as Si₃N₄'s was at 100 K.", "at_300_k_w_per_m_k": 0.618, "along_x_y_and_z_at_300_k_w_per_m_k": [0.64, 0.626, 0.589], "by_temperature_w_per_m_k": {"100 K": 0.327, "150 K": 0.434, "200 K": 0.514, "250 K": 0.573, "300 K": 0.618, "400 K": 0.677, "500 K": 0.712, "600 K": 0.734}}, "dielectric_response": {"method": "Perturbation theory in r²SCAN+rVV10 by our DFT code, on a shifted 2×2×2 mesh, with the ions' part from the harmonic modes at Γ. One soft mode can dominate that part in a cell.", "known_error": "These weren't themselves checked against measurements. In 356 oxide cells both constants were a median 2% above those of a method in VASP, whose static constant erred by about 25% against measured oxides. That one was 1.6 to 1.8 times too high for five of nine films with much La or Zr, and only 0.4 to 0.6 of the four highest measured constants, those of Nb₂O₅, SrTa₂O₆, LaLuO₃ and a bismuth borate.", "electronic_dielectric_constant": 4.17, "static_dielectric_constant": 16.8, "mean_born_charges_e": {"Hf": 5.29, "O": -2.29, "W": 5.83}}, "run_times": ["r²SCAN+rVV10 relaxation, perturbation theory with a field and Allen–Feldman sums in our DFT code (102 atoms): 882 s on 16 vCPUs (AMD EPYC)."]}